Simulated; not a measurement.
{"formula": "Na2BaPa2O7", "space_group": "I4/mmm", "property": "relaxed structure and formation energy", "method": {"name": "r²SCAN", "program": "dft", "known_error": "On compounds of Pa to Cm in our tests, with or without rVV10, it missed over 50 measured formation enthalpies by 0.07 to 0.08 eV per atom and 147 volumes by 2.2% on average. Its competing phases and elements may have used any of our builds. Put on one zero, their energies agreed within 0.13 meV per atom in nine of ten, but about one magnetic run in fifty ended in another state."}, "notes": ["A learned potential took the relaxation's first steps, and DFT finished it. No distortion of lower symmetry was looked for, except any that an order of spins or orbitals brings, so the crystal may be unstable against one.", "The values with spin–orbit coupling rest on a further run, with no atom moved. All the others leave it out. With Pa to Cm we haven't tested the coupling's effect on the formation energy against measurement, and it can differ much between functionals and between programs.", "The hull is built from a list of measured and predicted phases of these elements, in the same method. Most of those were relaxed by a learned potential and then loosely by DFT, which in a few left the potential's cell as it was.", "In our tests the cohesive energies of Th to Cm missed by up to 1 eV per atom.", "A label such as O1 counts that element's sites, in the structure's order.", "The formation energy is relative to bcc Na, bcc Ba, tetragonal Pa and O₂ molecules.", "Our list of phases has no other structure of this formula, so none was compared.", "Few compounds of Pa have been made, so a missing competing phase is likelier than usual.", "Protactinium has no stable isotope, so this crystal is radioactive.", "Where empty 5f levels set the gap, that in r²SCAN can be far narrower than a hybrid functional's, and we haven't tested it against measurement.", "With spin–orbit coupling a gap in r²SCAN is usually too narrow, so it needn't be nearer the real one than the gap without."], "values": {"formation_energy_eV_per_atom": -3.289, "energy_above_hull_meV_per_atom": 7, "cohesive_energy_eV_per_atom": 6.36, "band_gap_eV": 3.58, "gap_is_direct": false, "least_direct_gap_eV": 3.61, "density_g_per_cm3": 6.39, "volume_Å3_per_atom": 16.39, "magnetic_order": "none", "formation_energy_with_spin_orbit_eV_per_atom": -3.307, "band_gap_with_spin_orbit_eV": 3.03, "least_direct_gap_with_spin_orbit_eV": 3.12, "dimensions_of_bonding": 3, "is_polar": false, "nearest_neighbours_Å": {"Pa–O": 2.05, "Na–O": 2.35, "Ba–O": 2.95}, "neighbours": {"Na": "6 O (4 at 2.35 and 2 at 3.11 Å) and 4 Na at 3.11 Å", "Ba": "12 O (8 at 2.95 and 4 at 3.11 Å) [BaO₁₂ cuboctahedron]", "Pa": "6 O (1 at 2.05, 4 at 2.21 and 1 at 2.22 Å) [PaO₆ octahedron, angles 84 to 96°]", "O1": "2 Pa at 2.22 Å (180° apart) and 4 Ba at 3.11 Å", "O2": "1 Pa at 2.05 Å and 4 Na at 2.35 Å", "O3": "2 Pa at 2.21 Å (167° apart), 2 Ba at 2.95 Å and 1 Na at 3.11 Å"}, "shortest_distances_of_other_pairs_Å": {"Na–Pa": 3.61, "Ba–Pa": 3.82}, "lowest_mixture_of_other_formulas": [{"formula": "Ba2Pa2O7", "space_group": "Imma", "share_of_atoms": 0.458, "formation_energy_eV_per_atom": -3.695, "structure_is_by_analogy": true}, {"formula": "Na3PaO4", "space_group": "Fmmm", "share_of_atoms": 0.417, "formation_energy_eV_per_atom": -2.733, "structure_is_by_analogy": true}, {"formula": "NaPa3O8", "space_group": "C2/m", "share_of_atoms": 0.125, "formation_energy_eV_per_atom": -3.708, "structure_is_from": "our own calculations"}], "energy_above_that_mixture_meV_per_atom": 7}, "structure": {"cell": {"a": 4.398, "c": 20.338}, "sites": [["Na", "4d", 0, 0.5, 0.25], ["Ba", "2a", 0, 0, 0], ["Pa", "4e", 0, 0, 0.391], ["O", "2b", 0, 0, 0.5], ["O", "4e", 0, 0, 0.2901], ["O", "8g", 0, 0.5, 0.0969]], "relaxed_in": "r²SCAN", "before_relaxation": {"source": "a calculated one from the Alexandria database", "space_group": "I4/mmm", "cell": {"a": 4.421, "c": 20.656}, "sites": [["Na", "4d", 0, 0.5, 0.25], ["Ba", "2a", 0, 0, 0], ["Pa", "4e", 0, 0, 0.3919], ["O", "2b", 0, 0, 0.5], ["O", "4e", 0, 0, 0.2919], ["O", "8g", 0, 0.5, 0.0965]]}}, "notes_on_the_results": {"notes": ["Through its 6 O, Na shares edges with 4 Na and 4 Pa, and corners with 4 Na (Na–O–Na 139°) and 4 Ba. Through its 12 O, Ba shares faces with 4 Ba and 8 Pa, and corners with 8 Na and 4 Ba. Through its 6 O, Pa shares faces with 4 Ba, edges with 4 Na, and corners with 5 Pa (Pa–O–Pa 167 to 180°).", "No moments survive from a start with parallel spins.", "The band gap is indirect, from Γ to the zone-boundary point k = (0.5, 0.5, 0). The least direct gap lies at Γ. Here k is in the reciprocal axes of the conventional cell."]}, "run_times": {"relaxation_and_ground_state": ["The learned potential PET-MAD, first guess at the structure, which DFT may not use (12 atoms): 10 s on 4 vCPUs (Intel Xeon).", "r²SCAN single point, 3 runs (12 atoms): from 8 s (49 k-points) to 13 s (243 k-points) on 4 vCPUs (Intel Xeon), summing to 34 s.", "r²SCAN relaxation (12 atoms, 64 k-points, 7 steps): 21 s on 4 vCPUs (Intel Xeon).", "r²SCAN single point with band energies, 2 runs (12 atoms, 64 k-points): 13 s (bands at 16 k-points) and 17 s (bands at 47 k-points) on 4 vCPUs (Intel Xeon).", "r²SCAN+SOC single point with band energies, 2 runs (12 atoms, 49 k-points): 10 s (bands at 8 k-points) and 14 s (with a search for the band edges over many further k-points) on 16 vCPUs (Intel Xeon).", "Together these used 13 vCPU-minutes."]}}